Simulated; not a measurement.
{"formula": "AgSbS2", "space_group": "Fdd2", "property": "Bader charges", "method": {"name": "r²SCAN, with Bader's analysis of the density", "program": "our DFT code", "known_error": "In our tests on over 100 crystals, our DFT code's and VASP's mean charges of an element differed by 0.01 e in the median, and by about 0.3 e at most, in perchlorates, where our DFT code's match a calculation with all the electrons."}, "notes": ["A Bader charge is not an oxidation state: in a salt it's usually smaller, and in an alloy it also counts how the atoms share the space.", "Our own script averages the atoms' charges, and gives any maximum of the density on a bond between two like atoms of a non-metal or metalloid to those atoms.", "The values leave out spin–orbit coupling.", "The remaining notes are on the crystal's structure and ground state.", "r²SCAN puts Cu's and Ag's filled d levels too high, so such a compound's gap is typically 0.6 to 1.1 eV too narrow, and can close.", "With spin–orbit coupling a gap in r²SCAN is usually too narrow, so it needn't be nearer the real one than the gap without."], "caution": "The crystal's structure or ground state is in some doubt; see the notes after the results.", "structure": {"cell": {"a": 7.879, "b": 11.148, "c": 8.077}, "sites": [["Ag", "8a", 0, 0, 0], ["Sb", "8a", 0, 0, 0.4786], ["S", "16b", 0.0207, 0.251, 0.939]], "relaxed_in": "r²SCAN", "starting_structure": "a calculated one from the Alexandria database"}, "values": {"mean_charges_e": {"Ag": 0.48, "Sb": 1.23, "S": -0.86}, "mean_basin_volumes_Å3": {"Ag": 19.8, "Sb": 21.0, "S": 23.9}}, "ground_state": {"method": "r²SCAN", "program": "our DFT code", "energy_above_hull_meV_per_atom": 39, "magnetic_order": "none"}, "notes_on_the_results": {"notes": ["The remaining notes are on the crystal's structure and ground state.", "The crystal lies 39 meV per atom above another structure of this formula, a measured one (COD 9002733) in space group C2/c."]}, "run_times": {"this_property": ["Our DFT code, r²SCAN single point with Bader charges (8 atoms, 245 k-points): 14 s on 4 vCPUs (AMD EPYC)."]}}